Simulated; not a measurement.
{"formula": "Ti2Fe2CoIrGa2", "space_group": "P-4m2", "property": "altermagnetism and spin splitting", "method": {"name": "r²SCAN", "program": "dft", "known_error": "Its classing of a given order agreed with a second analysis for all 137 antiferromagnets in our tests, so it is as sure as the calculated order and structure."}, "notes": ["The values leave out spin–orbit coupling.", "The remaining notes are on the crystal's structure and ground state.", "r²SCAN puts the magnetic metals Cr, Fe and Co too low in energy beside many of their compounds, so one that has been made can seem unstable, most of all where that element is among its competing phases."], "caution": "The crystal's structure or ground state is in some doubt; see the notes after the results.", "structure": {"cell": {"a": 4.144, "c": 5.874}, "sites": [["Ti", "2g", 0, 0.5, 0.2433], ["Fe", "1a", 0, 0, 0], ["Fe", "1c", 0.5, 0.5, 0.5], ["Co", "1b", 0.5, 0.5, 0], ["Ir", "1d", 0, 0, 0.5], ["Ga", "2g", 0, 0.5, 0.7595]], "relaxed_in": "r²SCAN", "starting_structure": "a calculated one from the Open Quantum Materials Database"}, "values": {"is_altermagnet": false, "largest_spin_moment_within_a_sphere_μB": 0.72}, "ground_state": {"method": "r²SCAN", "program": "dft", "energy_above_hull_meV_per_atom": 60, "magnetic_order": "antiferromagnetic"}, "notes_on_the_results": {"notes": ["In the calculated order, spins are opposed in half of the Fe2–Fe2 pairs at 4.14 Å and in all at 5.86 Å. An element's sites are numbered as they come in the structure. The real crystal's pattern can be another.", "It isn't an altermagnet, since a translation takes one spin's atoms to the other's, which makes the two spins' bands the same at every k-point. None of the orders that were searched is one.", "The remaining notes are on the crystal's structure and ground state.", "DFT often gives a metal weak moments that the real one lacks, so this one's may not be real."]}}